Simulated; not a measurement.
{"formula": "Sc2O2Se", "space_group": "Fddd", "property": "relaxed structure and formation energy", "method": {"name": "r²SCAN", "program": "dft", "known_error": "On oxides and halides in our tests, it missed measured formation enthalpies by 0.07 eV per atom and volumes by 1% on average. Its competing phases and elements may have used any of our builds. Put on one zero, their energies agreed within 0.13 meV per atom in nine of ten, but about one magnetic run in fifty ended in another state."}, "notes": ["A learned potential took the relaxation's first steps, and DFT finished it. No distortion of lower symmetry was looked for, except any that an order of spins or orbitals brings, so the crystal may be unstable against one.", "The hull is built from a list of measured and predicted phases of these elements, in the same method. Most of those were relaxed by a learned potential and then loosely by DFT, which in a few left the potential's cell as it was.", "In our tests the cohesive energies of 22 transition metals missed by 0.4 eV per atom on average, and a compound carries its elements' errors in proportion.", "The formation energy is relative to hcp Sc (ferromagnetic in r²SCAN, unlike the real metal; the moments lower that metal by about 40 meV per Sc atom), O₂ molecules and trigonal Se.", "The gap in r²SCAN is typically 20 to 30% too narrow, by our tests."], "structure": {"origin_choice": 2, "cell": {"a": 6.803, "b": 9.052, "c": 9.418}, "sites": [["Sc", "16f", 0.125, 0.4361, 0.125], ["O", "16g", 0.125, 0.125, 0.49], ["Se", "8a", 0.125, 0.125, 0.125]], "relaxed_in": "r²SCAN", "before_relaxation": {"source": "a calculated one from the Alexandria database", "space_group": "Fddd", "origin_choice": 2, "cell": {"a": 6.858, "b": 9.104, "c": 9.478}, "sites": [["Sc", "16f", 0.125, 0.436, 0.125], ["O", "16g", 0.125, 0.125, 0.4896], ["Se", "8a", 0.125, 0.125, 0.125]]}}, "values": {"formation_energy_eV_per_atom": -3.183, "energy_above_hull_meV_per_atom": 45, "cohesive_energy_eV_per_atom": 6.44, "band_gap_eV": 2.18, "gap_is_direct": true, "least_direct_gap_eV": 2.18, "density_g_per_cm3": 4.6, "volume_Å3_per_atom": 14.5, "magnetic_order": "none", "dimensions_of_bonding": 3, "is_polar": false, "nearest_neighbours_Å": {"Sc–O": 2.09, "Sc–Se": 2.82}, "neighbours": {"Sc": "4 O (2 at 2.09 and 2 at 2.13 Å) and 3 Se (1 at 2.82 and 2 at 2.96 Å)", "O": "4 Sc (2 at 2.09 and 2 at 2.13 Å)", "Se": "6 Sc (2 at 2.82 and 4 at 2.96 Å)"}, "shortest_distances_of_other_pairs_Å": {"Sc–Sc": 3.13}, "lowest_mixture_of_other_formulas": [{"formula": "Sc2O3", "space_group": "Ia-3", "share_of_atoms": 0.667, "formation_energy_eV_per_atom": -3.857, "structure_is_from": "the Materials Project"}, {"formula": "Sc2Se3", "space_group": "Fddd", "share_of_atoms": 0.333, "formation_energy_eV_per_atom": -1.97, "structure_is_from": "the Materials Project"}], "energy_above_that_mixture_meV_per_atom": 45}, "notes_on_the_results": {"notes": ["Through its 4 O and 3 Se, Sc shares edges with 11 Sc, and corners with 5 Sc.", "Another structure of this formula, one built by analogy with a form of Sc₂O₂S, in space group P6_3/mmc, lies 45 meV per atom below the crystal. That structure has a formation energy of −3.228 eV per atom and 14.3 Å³ per atom, and is listed with 10 atoms in its primitive cell. On its own mesh of k-points, that structure's gap is 1.6 eV in r²SCAN.", "No moments survive from a start with parallel spins.", "The band gap is direct, at Γ."]}, "run_times": {"relaxation_and_ground_state": ["The learned potential PET-MAD, first guess at the structure, which DFT may not use (10 atoms): 16 s on 4 vCPUs (AMD EPYC).", "r²SCAN single point, 2 runs (10 atoms): 10 s (4×4×4 k-mesh, spin-polarised) and 10 s (256 k-points) on 4 vCPUs (AMD EPYC).", "r²SCAN relaxation (10 atoms, 4×4×4 k-mesh, 5 steps): 9 s on 4 vCPUs (AMD EPYC).", "r²SCAN single point with band energies, 2 runs (10 atoms, 4×4×4 k-mesh): 7 s (bands at 4 k-points) and 10 s (bands at 83 k-points) on 4 vCPUs (AMD EPYC).", "Together these used 4.1 vCPU-minutes."]}}